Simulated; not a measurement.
{"formula": "EuPtGe3", "space_group": "I4mm", "property": "shifts of the vibrations at Γ with pressure", "method": {"name": "harmonic modes at Γ, from force constants by displacements in r²SCAN, in cells with 2% less and more volume, with the shape and atoms relaxed, in the same magnetic order", "program": "The DFT code, with our own scripts for the modes and their slopes", "known_error": "In our only test on a metal, Sb, the slope was nearly twice the measured one, while in 14 insulators without moments, half of 62 measured slopes, all under 10 cm⁻¹ per GPa, were met within 0.4."}, "notes": ["A Grüneisen parameter is −d ln ν/d ln V, and a slope is that times the frequency over the bulk modulus, both at zero pressure and 0 K.", "In our tests, two codes' Grüneisen parameters differed by up to 0.15 for lines above 170 cm⁻¹, and mostly by up to 0.4 for those from 90 to 150, and none under 90 was compared. For a line near 90 cm⁻¹ that pressure softens fast, they were −5.9 and −4.4.", "In our tests on 20 non-magnetic metals in r²SCAN, 1.5 times the k-points along each axis changed the highest line's Grüneisen parameter by 3% or less in 18, and by 10 and 14% in the other two.", "The k-points can move a metal's low modes far: in our tests a denser mesh raised one by half in one metal, and made a large imaginary one real in another.", "The values leave out spin–orbit coupling.", "The remaining notes are on the crystal's structure and ground state.", "r²SCAN puts Eu's filled 4f levels too high, which narrows the gap of a compound of divalent Eu or closes it, and its volume can be 5% too small.", "r²SCAN can choose the wrong magnetic order in a metal."], "caution": "Some of these results are doubtful; see the notes after them.", "values": {"highest_mode_slope_cm-1_per_GPa": 4.5, "highest_mode_gruneisen_parameter": 1.81, "least_gruneisen_parameter_of_modes_from_50_cm-1": 0.9, "modes": [{"frequency_cm-1": 77, "symmetry": "E", "allowed_in": "Raman and infrared", "gruneisen_parameter": 2.3, "slope_cm-1_per_GPa": 1.9, "kinetic_energy_and_motion": "Eu 62%, Pt 29%"}, {"frequency_cm-1": 93, "symmetry": "A1", "allowed_in": "Raman and infrared", "gruneisen_parameter": 1.9, "slope_cm-1_per_GPa": 1.9, "kinetic_energy_and_motion": "Eu 69%, Pt 23%"}, {"frequency_cm-1": 98, "symmetry": "E", "allowed_in": "Raman and infrared", "gruneisen_parameter": 0.9, "slope_cm-1_per_GPa": 0.9, "kinetic_energy_and_motion": "Ge 76%, Pt 16%"}, {"frequency_cm-1": 152, "symmetry": "B1", "allowed_in": "Raman", "gruneisen_parameter": 1.4, "slope_cm-1_per_GPa": 2.3, "kinetic_energy_and_motion": "Ge 100%"}, {"frequency_cm-1": 159, "symmetry": "E", "allowed_in": "Raman and infrared", "gruneisen_parameter": 2.3, "slope_cm-1_per_GPa": 3.8, "kinetic_energy_and_motion": "Ge 97%"}, {"frequency_cm-1": 186, "symmetry": "A1", "allowed_in": "Raman and infrared", "gruneisen_parameter": 1.72, "slope_cm-1_per_GPa": 3.4, "kinetic_energy_and_motion": "Ge 57%, Pt 40%; stretches Pt–Ge"}, {"frequency_cm-1": 224, "symmetry": "E", "allowed_in": "Raman and infrared", "gruneisen_parameter": 1.82, "slope_cm-1_per_GPa": 4.3, "kinetic_energy_and_motion": "Ge 80%, Pt 20%; stretches Pt–Ge"}, {"frequency_cm-1": 235, "symmetry": "A1", "allowed_in": "Raman and infrared", "gruneisen_parameter": 1.81, "slope_cm-1_per_GPa": 4.5, "kinetic_energy_and_motion": "Ge 96%; stretches Pt–Ge"}], "bulk_modulus_GPa": 95, "percent_change_of_axes_for_1_percent_of_volume": {"a": 0.35, "c": 0.3}}, "structure": {"cell": {"a": 4.479, "c": 10.023}, "sites": [["Eu", "2a", 0, 0, 0], ["Pt", "2a", 0, 0, 0.3499], ["Ge", "2a", 0, 0, 0.594], ["Ge", "4b", 0, 0.5, 0.2408]], "relaxed_in": "r²SCAN", "starting_structure": "a measured one from the Crystallography Open Database"}, "ground_state": {"method": "r²SCAN", "program": "dft", "energy_above_hull_meV_per_atom": 0, "magnetic_order": "antiferromagnetic"}, "notes_on_the_results": {"notes": ["If it's really a metal, free electrons largely hide the infrared lines.", "A separate calculation of its harmonic spectrum, by frozen waves, found no imaginary mode at its own wavevectors."]}, "run_times": {"this_property": ["r²SCAN relaxation in a fixed cell, 5 runs (10 atoms, 432 k-points, spin-polarised): from 30 s (3 steps) to 51 s (4 steps) on 16 vCPUs (AMD EPYC), summing to 3.2 min.", "r²SCAN finite-difference Γ-point phonons with their ground state, 3 runs (10 atoms, 432 k-points, spin-polarised): 23 to 25 min each on 16 vCPUs (Intel Xeon), summing to 71 min.", "Together these used 20 vCPU-hours."]}}